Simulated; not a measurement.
{"material": "PdPb₂ on GaN(0001)", "family": "contacts to nitride semiconductors", "design": {"semiconductor": "GaN", "face": "(0001)", "contact": "PdPb2"}, "name": "PdPb₂ on GaN(0001)", "semiconductor": "GaN", "semiconductor_face": "(0001)", "contact": "PdPb2", "contact_structure": "relaxed from COD 1524520", "contact_space_group": "I4/mcm", "spin": "none, so any magnetic order is left out", "terminating_element": null, "segregated_element": null, "method": "Periodic cells of alternating semiconductor and contact, each with two interfaces and its own orientation of the contact, which takes the strain. The learned potential PET-MAD chose each cell's endings and arrangement. Our DFT code then relaxed all but the semiconductor's middle in r²SCAN (PAW, 480 eV). A barrier joins r²SCAN's Fermi level to the bulk's HSE06 band edges through the electrostatic potential in that middle, with spin–orbit coupling in the valence edge. It is the named face's, and the interface energy is the mean of that face's and the opposite one's. The interface energy is against the bulk semiconductor and the strained contact, whose strain energy is the learned potential's, at the chemical potentials given, which are in the middle of any range that is left free, and against the pure element for any added atoms. That with no reservoir has each cell at the potentials that favour it least, of those that the two crystals allow. A relaxation has settled once its forces are under 0.12 eV/Å and the next step promises under 0.03 eV, or once they are under 0.35 eV/Å and two steps have gained under 0.03 eV.", "check_against_measurements": {"summary": "This method failed its comparison with measurements on such contacts. Against published electron barriers of 13 contacts on GaN and AlN, it was 1.16 eV off (root mean square), though studies of n-type and p-type layers differ by more than that among themselves. Within one study, the difference between two contacts was 1.00 eV off, which is worse than the 0.42 eV of predicting none. AlGaN₂, BN, most compounds and interface energies are unchecked. That comparison came before the search was made to favour stoichiometric faces, and a rerun of most of its cases was still worse than predicting none. The calculated gaps of GaN and AlN are 3.15 and 5.61 eV, against a measured 3.43 (Liu et al., MRS Proceedings) and 6.02 (Physical Review B 82, 075208, 2010). So these values are this method's, and aren't known to be a real contact's.", "properties": {}}, "notes": ["on this polar face the barrier is rough, as the potential's slope in the semiconductor's middle is followed in a straight line to the face", "every interface is clean and at 0 K; the search lets the outer 3 to 4 Å of each crystal mix, which for a reactive metal can take up most or all of the contact, as that may be only 11 Å thick", "the search is short and can miss the lowest arrangement, and the barriers have no image lowering or band bending", "the k-mesh is shifted to leave out the zone's centre, so states at a band's very edge aren't sampled; a negative barrier means that the Fermi level lies in the band, and its size is rough", "VASP supplied the band edges' small steps from the k-mesh to the true extrema, and the spin–orbit shift", "in choosing the cells, any more or less N than a stoichiometric face has was priced at whichever end of the semiconductor's range of chemical potentials favours it least", "the search could add or remove outer atoms, so the element that meets the contact needn't be the one that usually ends this face"], "electron_barrier_eV": 0.9, "hole_barrier_eV": 2.26, "hse06_band_gap_eV": 3.15, "interface_energy_J_per_m2": 1.43, "interface_energy_with_no_reservoir_J_per_m2": 1.56, "values_are": "means over the cells", "cells_without_a_result": 0, "barrier_standard_error_eV": 0.16, "barrier_standard_error_is": "from the 0.27 eV by which such a contact's cells usually scatter", "chemical_potentials_against_the_elements_eV": {"Ga": -0.65, "N": -0.65, "Pd": -0.33, "Pb": -0.17}, "cells": [{"contact_face": "(101)", "contact_strains_percent": [1.3, -3.6], "area_angstrom2": 61.6, "formula": "Ga63N63Pb24Pd15", "electron_barrier_eV": 0.94, "hole_barrier_eV": 2.21, "interface_energy_J_per_m2": 1.44, "rough_electron_barrier_at_the_opposite_face_eV": 2.16, "k_mesh": [6, 2, 1], "largest_force_eV_per_angstrom": 0.116, "relaxation_settled": true, "thickest_mixed_layer_angstrom": 0.0, "contact_atoms": 39, "contact_atoms_over_3.6_angstrom_from_the_semiconductors": 24, "structure_from_the_learned_potential": {"lattice_angstrom": [[0.0, 5.523, 0.0], [-11.159, -2.761, 0.0], [1.809, -2.042, 38.195]], "species": ["Pb", "Pb", "Pd", "Pd", "Pb", "Pb", "Pb", "Pd", "Pb", "Pd", "Pb", "Pb", "Pd", "N", "N", "N", "N", "N", "N", "N", "Ga", "Ga", "Ga", "Ga", "Ga", "Ga", "Ga", "N", "N", "N", "N", "N", "N", "N", "Ga", "Ga", "Ga", "Ga", "Ga", "Ga", "Ga", "N", "N", "N", "N", "N", "N", "N", "Ga", "Ga", "Ga", "Ga", "Ga", "Ga", "Ga", "N", "N", "N", "N", "N", "N", "N", "Ga", "Ga", "Ga", "Ga", "Ga", "Ga", "Ga", "N", "N", "N", "N", "N", "N", "N", "Ga", "Ga", "Ga", "Ga", "Ga", "Ga", "Ga", "N", "N", "N", "N", "N", "N", "N", "Ga", "Ga", "Ga", "Ga", "Ga", "Ga", "Ga", "N", "N", "N", "N", "N", "N", "N", "Ga", "Ga", "Ga", "Ga", "Ga", "Ga", "Ga", "N", "N", "N", "N", "N", "N", "N", "Ga", "Ga", "Ga", "Ga", "Ga", "Ga", "Ga", "N", "N", "N", "N", "N", "N", "N", "Ga", "Ga", "Ga", "Ga", "Ga", "Ga", "Ga", "Pd", "Pd", "Pd", "Pb", "Pb", "Pd", "Pb", "Pb", "Pb", "Pb", "Pd", "Pd", "Pb", "Pb", "Pb", "Pb", "Pd", "Pd", "Pb", "Pb", "Pb", "Pb", "Pd", "Pd", "Pb", "Pb"], "cartesian_positions_angstrom": [[-9.118, 2.027, -15.701], [-3.543, 3.261, -15.684], [-1.087, 4.66, -15.513], [-6.598, 3.296, -15.572], [-5.901, 0.546, -15.362], [-0.317, 1.98, -15.017], [-8.899, -0.248, -12.944], [-1.995, 3.075, -12.994], [-3.151, 0.247, -12.925], [-8.03, 2.58, -12.954], [-11.012, 2.309, -12.873], [-5.204, 2.948, -12.825], [-6.149, 0.126, -12.75], [-1.619, 2.784, -10.787], [-7.967, 2.737, -10.72], [-9.533, -0.028, -10.694], [-11.154, 2.735, -10.644], [-3.184, 0.03, -10.627], [-6.364, -0.002, -10.625], [-4.804, 2.786, -10.575], [-0.016, 1.858, -10.157], [-1.607, 4.586, -10.061], [-9.526, 1.816, -10.06], [-3.176, 1.879, -10.057], [-7.946, -0.964, -10.045], [-6.4, 1.831, -10.026], [-4.774, -0.889, -10.004], [-0.006, 1.846, -8.155], [-9.558, 1.834, -8.101], [-1.594, 4.599, -8.1], [-7.968, -0.933, -8.086], [-3.18, 1.852, -8.091], [-6.382, 1.84, -8.066], [-4.776, -0.91, -8.055], [-11.157, -2.752, -7.498], [-9.573, -0.01, -7.486], [-1.583, 2.762, -7.471], [-4.779, 2.763, -7.46], [-3.177, 0.011, -7.46], [-6.381, -0.001, -7.448], [-7.974, 2.755, -7.448], [-9.569, -0.003, -5.519], [-6.379, -0.001, -5.493], [-7.975, 2.76, -5.494], [-3.183, 0.003, -5.501], [-4.78, 2.759, -5.499], [0.003, 0.004, -5.526], [-1.588, 2.762, -5.509], [0.002, 1.838, -4.876], [-7.975, -0.919, -4.872], [-9.57, 1.838, -4.878], [-4.779, -0.92, -4.873], [-6.375, 1.842, -4.87], [-1.588, 4.605, -4.878], [-3.183, 1.843, -4.873], [0.0, 1.841, -2.917], [-7.971, -0.92, -2.917], [-9.565, 1.841, -2.917], [-4.783, -0.92, -2.917], [-6.377, 1.841, -2.917], [-1.594, 4.602, -2.917], [-3.188, 1.841, -2.917], [-9.565, 0.0, -2.277], [-6.377, 0.0, -2.277], [-7.971, 2.761, -2.277], [-3.188, 0.0, -2.277], [-4.783, 2.761, -2.277], [0.0, 0.0, -2.277], [-1.594, 2.761, -2.277], [-9.565, 0.0, -0.32], [-6.377, 0.0, -0.32], [-7.971, 2.761, -0.32], [-3.188, 0.0, -0.32], [-4.783, 2.761, -0.32], [0.0, 0.0, -0.32], [-1.594, 2.761, -0.32], [0.0, 1.841, 0.32], [-7.971, -0.92, 0.32], [-9.565, 1.841, 0.32], [-4.783, -0.92, 0.32], [-6.377, 1.841, 0.32], [-1.594, 4.602, 0.32], [-3.188, 1.841, 0.32], [0.0, 1.841, 2.277], [-7.971, -0.92, 2.277], [-9.565, 1.841, 2.277], [-4.783, -0.92, 2.277], [-6.377, 1.841, 2.277], [-1.594, 4.602, 2.277], [-3.188, 1.841, 2.277], [-9.565, 0.0, 2.917], [-6.377, 0.0, 2.917], [-7.971, 2.761, 2.917], [-3.188, 0.0, 2.917], [-4.783, 2.761, 2.917], [0.0, 0.0, 2.917], [-1.594, 2.761, 2.917], [-9.571, 0.0, 4.877], [-6.375, -0.002, 4.88], [-7.977, 2.759, 4.88], [-3.185, 0.002, 4.882], [-4.778, 2.762, 4.872], [-0.002, -0.004, 4.877], [-1.596, 2.761, 4.888], [-0.0, 1.832, 5.5], [-7.977, -0.918, 5.495], [-9.573, 1.838, 5.508], [-4.775, -0.924, 5.5], [-6.371, 1.846, 5.487], [-1.592, 4.605, 5.515], [-3.193, 1.841, 5.512], [-6.365, 1.851, 7.445], [0.0, 1.819, 7.462], [-4.773, -0.926, 7.464], [-9.577, 1.835, 7.48], [-7.984, -0.914, 7.46], [-1.59, 4.606, 7.49], [-3.202, 1.844, 7.486], [-7.964, 2.754, 8.043], [-6.369, 0.01, 8.032], [-1.582, 2.749, 8.063], [-9.592, -0.007, 8.091], [-3.192, 0.002, 8.101], [-4.795, 2.772, 8.12], [-11.158, -2.76, 8.139], [-6.38, 0.011, 9.973], [-7.945, 2.769, 10.003], [-1.552, 2.722, 10.011], [-9.602, -0.018, 10.076], [-3.195, 0.017, 10.086], [-4.811, 2.789, 10.123], [-11.15, 2.734, 10.144], [-7.961, -0.901, 10.524], [-3.177, 1.89, 10.657], [-1.608, 4.545, 10.678], [-9.508, 1.828, 10.696], [-4.822, -0.861, 10.767], [-6.39, 1.797, 10.77], [-0.008, 1.815, 10.892], [-2.201, 3.112, 12.787], [-8.009, 1.59, 12.798], [-5.554, 0.264, 13.008], [-2.682, 0.308, 13.34], [-8.261, -1.177, 13.366], [-11.151, -1.176, 13.461], [-5.005, 3.075, 13.619], [-10.689, 1.591, 13.665], [-7.414, 1.502, 15.588], [-1.925, 2.869, 15.64], [-6.652, -1.263, 15.835], [-1.039, 0.109, 15.921], [-9.696, -1.239, 16.244], [-4.118, 0.113, 16.247], [-4.941, 2.8, 17.766], [-10.489, 1.41, 17.811], [-2.333, 4.206, 18.211], [-7.943, 2.81, 18.204], [-1.554, 1.401, 18.63], [-7.209, 0.029, 18.62], [-4.331, 0.036, 19.968], [-9.887, -1.395, 20.085], [-3.505, 2.728, 20.42], [-9.111, 1.358, 20.583], [-0.968, 4.136, 20.894], [-6.59, 2.808, 20.873]]}, "structure_relaxed_in_r2scan": {"lattice_angstrom": [[0.0, 5.523, 0.0], [-11.159, -2.761, 0.0], [1.823, -2.035, 38.194]], "species": ["Pb", "Pb", "Pd", "Pd", "Pb", "Pb", "Pb", "Pd", "Pb", "Pd", "Pb", "Pb", "Pd", "N", "N", "N", "N", "N", "N", "N", "Ga", "Ga", "Ga", "Ga", "Ga", "Ga", "Ga", "N", "N", "N", "N", "N", "N", "N", "Ga", "Ga", "Ga", "Ga", "Ga", "Ga", "Ga", "N", "N", "N", "N", "N", "N", "N", "Ga", "Ga", "Ga", "Ga", "Ga", "Ga", "Ga", "N", "N", "N", "N", "N", "N", "N", "Ga", "Ga", "Ga", "Ga", "Ga", "Ga", "Ga", "N", "N", "N", "N", "N", "N", "N", "Ga", "Ga", "Ga", "Ga", "Ga", "Ga", "Ga", "N", "N", "N", "N", "N", "N", "N", "Ga", "Ga", "Ga", "Ga", "Ga", "Ga", "Ga", "N", "N", "N", "N", "N", "N", "N", "Ga", "Ga", "Ga", "Ga", "Ga", "Ga", "Ga", "N", "N", "N", "N", "N", "N", "N", "Ga", "Ga", "Ga", "Ga", "Ga", "Ga", "Ga", "N", "N", "N", "N", "N", "N", "N", "Ga", "Ga", "Ga", "Ga", "Ga", "Ga", "Ga", "Pd", "Pd", "Pd", "Pb", "Pb", "Pd", "Pb", "Pb", "Pb", "Pb", "Pd", "Pd", "Pb", "Pb", "Pb", "Pb", "Pd", "Pd", "Pb", "Pb", "Pb", "Pb", "Pd", "Pd", "Pb", "Pb"], "cartesian_positions_angstrom": [[-9.137, 2.023, -15.676], [-3.606, 3.269, -15.658], [-1.199, 4.661, -15.431], [-6.642, 3.267, -15.616], [-5.922, 0.496, -15.356], [-0.324, 1.966, -14.954], [-8.853, -0.25, -12.944], [-1.998, 3.058, -12.961], [-3.15, 0.272, -12.942], [-8.042, 2.578, -12.945], [-10.997, 2.251, -12.868], [-5.228, 2.957, -12.805], [-6.101, 0.148, -12.744], [-1.617, 2.784, -10.768], [-7.961, 2.744, -10.714], [-9.527, -0.027, -10.702], [-11.151, 2.734, -10.661], [-3.178, 0.033, -10.634], [-6.36, -0.0, -10.612], [-4.805, 2.79, -10.571], [-0.012, 1.859, -10.165], [-1.607, 4.59, -10.064], [-9.52, 1.818, -10.065], [-3.174, 1.876, -10.057], [-7.942, -0.961, -10.042], [-6.401, 1.83, -10.022], [-4.769, -0.882, -10.005], [-0.004, 1.845, -8.156], [-9.557, 1.834, -8.102], [-1.592, 4.601, -8.098], [-7.966, -0.932, -8.079], [-3.18, 1.853, -8.086], [-6.382, 1.841, -8.059], [-4.774, -0.909, -8.05], [-11.155, -2.752, -7.499], [-9.573, -0.011, -7.488], [-1.581, 2.762, -7.474], [-4.778, 2.764, -7.459], [-3.176, 0.011, -7.459], [-6.378, -0.0, -7.447], [-7.974, 2.756, -7.447], [-9.568, -0.002, -5.517], [-6.379, -0.001, -5.49], [-7.974, 2.759, -5.492], [-3.181, 0.004, -5.498], [-4.78, 2.762, -5.496], [0.003, 0.004, -5.524], [-1.587, 2.762, -5.508], [0.003, 1.839, -4.88], [-7.976, -0.92, -4.876], [-9.57, 1.838, -4.882], [-4.779, -0.919, -4.876], [-6.375, 1.841, -4.873], [-1.587, 4.604, -4.881], [-3.183, 1.844, -4.876], [0.0, 1.841, -2.917], [-7.971, -0.92, -2.917], [-9.565, 1.841, -2.917], [-4.783, -0.92, -2.917], [-6.377, 1.841, -2.917], [-1.594, 4.602, -2.917], [-3.188, 1.841, -2.917], [-9.565, 0.0, -2.277], [-6.377, 0.0, -2.277], [-7.971, 2.761, -2.277], [-3.188, 0.0, -2.277], [-4.783, 2.761, -2.277], [0.0, 0.0, -2.277], [-1.594, 2.761, -2.277], [-9.565, 0.0, -0.32], [-6.377, 0.0, -0.32], [-7.971, 2.761, -0.32], [-3.188, 0.0, -0.32], [-4.783, 2.761, -0.32], [0.0, 0.0, -0.32], [-1.594, 2.761, -0.32], [0.0, 1.841, 0.32], [-7.971, -0.92, 0.32], [-9.565, 1.841, 0.32], [-4.783, -0.92, 0.32], [-6.377, 1.841, 0.32], [-1.594, 4.602, 0.32], [-3.188, 1.841, 0.32], [0.0, 1.841, 2.277], [-7.971, -0.92, 2.277], [-9.565, 1.841, 2.277], [-4.783, -0.92, 2.277], [-6.377, 1.841, 2.277], [-1.594, 4.602, 2.277], [-3.188, 1.841, 2.277], [-9.565, 0.0, 2.917], [-6.377, 0.0, 2.917], [-7.971, 2.761, 2.917], [-3.188, 0.0, 2.917], [-4.783, 2.761, 2.917], [0.0, 0.0, 2.917], [-1.594, 2.761, 2.917], [-9.572, 0.002, 4.871], [-6.376, -0.001, 4.874], [-7.978, 2.76, 4.874], [-3.187, 0.003, 4.877], [-4.78, 2.764, 4.867], [-0.003, -0.003, 4.871], [-1.597, 2.763, 4.884], [-0.001, 1.833, 5.502], [-7.98, -0.917, 5.496], [-9.575, 1.84, 5.51], [-4.777, -0.923, 5.502], [-6.373, 1.847, 5.49], [-1.594, 4.608, 5.516], [-3.196, 1.842, 5.513], [-6.368, 1.855, 7.437], [-0.0, 1.821, 7.455], [-4.775, -0.922, 7.456], [-9.581, 1.838, 7.47], [-7.988, -0.912, 7.448], [-1.593, 4.612, 7.478], [-3.206, 1.846, 7.474], [-7.969, 2.757, 8.056], [-6.374, 0.011, 8.041], [-1.587, 2.754, 8.064], [-9.592, -0.003, 8.102], [-3.196, 0.004, 8.112], [-4.798, 2.775, 8.13], [-11.161, -2.76, 8.15], [-6.386, 0.018, 9.967], [-7.952, 2.778, 9.998], [-1.554, 2.732, 9.996], [-9.604, -0.01, 10.073], [-3.2, 0.018, 10.083], [-4.809, 2.79, 10.116], [-11.152, 2.74, 10.14], [-7.964, -0.896, 10.548], [-3.175, 1.891, 10.67], [-1.612, 4.552, 10.706], [-9.504, 1.834, 10.733], [-4.833, -0.858, 10.79], [-6.393, 1.803, 10.788], [-0.015, 1.825, 10.876], [-2.145, 3.064, 12.769], [-7.957, 1.596, 12.818], [-5.514, 0.228, 13.015], [-2.61, 0.274, 13.34], [-8.194, -1.176, 13.367], [-11.096, -1.21, 13.44], [-4.974, 3.044, 13.641], [-10.626, 1.548, 13.722], [-7.51, 1.478, 15.618], [-1.945, 2.878, 15.64], [-6.668, -1.279, 15.827], [-1.045, 0.11, 15.922], [-9.707, -1.253, 16.238], [-4.148, 0.102, 16.218], [-4.953, 2.801, 17.763], [-10.488, 1.402, 17.871], [-2.352, 4.217, 18.199], [-7.973, 2.825, 18.218], [-1.541, 1.417, 18.615], [-7.217, 0.047, 18.64], [-4.332, 0.026, 19.967], [-9.912, -1.382, 20.143], [-3.465, 2.714, 20.415], [-9.14, 1.369, 20.692], [-0.996, 4.151, 20.936], [-6.629, 2.808, 20.894]]}}, {"contact_face": "(110)", "contact_strains_percent": [-2.4, -6.5], "area_angstrom2": 26.4, "formula": "Ga27N27Pb11Pd8", "electron_barrier_eV": 0.9, "hole_barrier_eV": 2.26, "interface_energy_J_per_m2": 1.22, "rough_electron_barrier_at_the_opposite_face_eV": 2.29, "k_mesh": [6, 6, 1], "largest_force_eV_per_angstrom": 0.103, "relaxation_settled": true, "thickest_mixed_layer_angstrom": 0.0, "contact_atoms": 19, "contact_atoms_over_3.6_angstrom_from_the_semiconductors": 12, "structure_from_the_learned_potential": {"lattice_angstrom": [[0.0, 5.523, 0.0], [-4.783, -2.761, 0.0], [-0.032, 1.805, 39.714]], "species": ["Pd", "Pd", "Pb", "Pb", "Pb", "Pd", "N", "N", "N", "Ga", "Ga", "Ga", "N", "N", "N", "Ga", "Ga", "Ga", "N", "N", "N", "Ga", "Ga", "Ga", "N", "N", "N", "Ga", "Ga", "Ga", "N", "N", "N", "Ga", "Ga", "Ga", "N", "N", "N", "Ga", "Ga", "Ga", "N", "N", "N", "Ga", "Ga", "Ga", "N", "N", "N", "Ga", "Ga", "Ga", "N", "N", "N", "Ga", "Ga", "Ga", "Pd", "Pd", "Pd", "Pb", "Pb", "Pb", "Pb", "Pd", "Pd", "Pb", "Pb", "Pb", "Pb"], "cartesian_positions_angstrom": [[-2.368, 1.38, -16.651], [-2.375, -1.382, -16.649], [-4.763, -2.765, -15.488], [-1.591, 2.756, -12.97], [-3.177, -0.008, -12.969], [-4.774, 2.758, -12.806], [-1.592, 2.761, -10.654], [-3.185, 0.0, -10.653], [-4.78, -2.762, -10.671], [-4.779, -0.931, -10.06], [-1.581, -0.915, -10.059], [-3.195, 1.847, -10.059], [-4.781, -0.92, -8.09], [-3.186, 1.841, -8.09], [-1.592, -0.92, -8.09], [0.002, 0.001, -7.467], [-1.592, 2.762, -7.469], [-3.186, 0.0, -7.469], [-3.187, -0.001, -5.506], [0.002, 0.0, -5.504], [-1.594, 2.762, -5.506], [0.001, 1.842, -4.875], [-1.593, -0.92, -4.875], [-3.187, 1.841, -4.875], [0.0, 1.841, -2.917], [-1.594, -0.92, -2.917], [-3.188, 1.841, -2.917], [-3.188, 0.0, -2.277], [0.0, 0.0, -2.277], [-1.594, 2.761, -2.277], [-3.188, 0.0, -0.32], [0.0, 0.0, -0.32], [-1.594, 2.761, -0.32], [0.0, 1.841, 0.32], [-1.594, -0.92, 0.32], [-3.188, 1.841, 0.32], [0.0, 1.841, 2.277], [-1.594, -0.92, 2.277], [-3.188, 1.841, 2.277], [-3.188, 0.0, 2.917], [0.0, 0.0, 2.917], [-1.594, 2.761, 2.917], [-3.192, -0.002, 4.878], [-0.001, 0.001, 4.879], [-1.594, 2.76, 4.878], [-0.001, 1.84, 5.512], [-1.596, -0.92, 5.497], [-3.189, 1.84, 5.497], [-3.191, 1.84, 7.459], [-1.596, -0.922, 7.459], [-0.002, 1.841, 7.487], [-0.002, 5.505, 8.083], [-3.175, 0.008, 8.085], [-1.612, 2.769, 8.085], [-0.004, 5.507, 10.055], [-3.177, 0.006, 10.06], [-1.614, 2.767, 10.06], [-0.004, 1.841, 10.511], [-1.598, 4.599, 10.822], [-3.193, 1.838, 10.822], [-0.006, 4.526, 12.946], [-2.366, 0.445, 13.011], [-2.43, 3.208, 13.015], [-0.009, 1.805, 13.771], [-3.22, 1.804, 15.615], [-1.577, 4.565, 15.617], [-0.008, 1.802, 17.152], [-2.398, 0.425, 18.198], [-2.402, 3.186, 18.2], [-0.01, 4.562, 19.136], [-3.254, -0.96, 20.669], [-1.544, 1.8, 20.672], [-0.011, 4.567, 22.522]]}, "structure_relaxed_in_r2scan": {"lattice_angstrom": [[0.0, 5.523, 0.0], [-4.783, -2.761, 0.0], [-0.024, 1.804, 39.719]], "species": ["Pd", "Pd", "Pb", "Pb", "Pb", "Pd", "N", "N", "N", "Ga", "Ga", "Ga", "N", "N", "N", "Ga", "Ga", "Ga", "N", "N", "N", "Ga", "Ga", "Ga", "N", "N", "N", "Ga", "Ga", "Ga", "N", "N", "N", "Ga", "Ga", "Ga", "N", "N", "N", "Ga", "Ga", "Ga", "N", "N", "N", "Ga", "Ga", "Ga", "N", "N", "N", "Ga", "Ga", "Ga", "N", "N", "N", "Ga", "Ga", "Ga", "Pd", "Pd", "Pd", "Pb", "Pb", "Pb", "Pb", "Pd", "Pd", "Pb", "Pb", "Pb", "Pb"], "cartesian_positions_angstrom": [[-2.371, 1.38, -16.722], [-2.374, -1.383, -16.648], [-4.768, -2.761, -15.454], [-1.601, 2.75, -12.957], [-3.173, 0.011, -12.956], [-4.778, 2.759, -12.82], [-1.59, 2.759, -10.661], [-3.183, -0.002, -10.66], [-4.778, -2.763, -10.668], [-4.778, -0.934, -10.058], [-1.579, -0.917, -10.057], [-3.194, 1.845, -10.055], [-4.78, -0.921, -8.09], [-3.186, 1.84, -8.088], [-1.591, -0.922, -8.089], [0.002, -0.001, -7.464], [-1.591, 2.76, -7.466], [-3.186, -0.001, -7.466], [-3.187, -0.001, -5.504], [0.002, -0.0, -5.503], [-1.593, 2.761, -5.504], [0.001, 1.841, -4.877], [-1.593, -0.921, -4.877], [-3.187, 1.84, -4.877], [0.0, 1.841, -2.917], [-1.594, -0.92, -2.917], [-3.188, 1.841, -2.917], [-3.188, 0.0, -2.277], [0.0, 0.0, -2.277], [-1.594, 2.761, -2.277], [-3.188, 0.0, -0.32], [0.0, 0.0, -0.32], [-1.594, 2.761, -0.32], [0.0, 1.841, 0.32], [-1.594, -0.92, 0.32], [-3.188, 1.841, 0.32], [0.0, 1.841, 2.277], [-1.594, -0.92, 2.277], [-3.188, 1.841, 2.277], [-3.188, 0.0, 2.917], [0.0, 0.0, 2.917], [-1.594, 2.761, 2.917], [-3.192, -0.002, 4.878], [-0.0, 0.004, 4.877], [-1.591, 2.759, 4.878], [-0.0, 1.84, 5.52], [-1.594, -0.921, 5.498], [-3.189, 1.84, 5.498], [-3.189, 1.84, 7.453], [-1.594, -0.921, 7.453], [0.0, 1.84, 7.493], [-0.0, 5.497, 8.097], [-3.166, 0.012, 8.097], [-1.616, 2.773, 8.095], [-0.001, 5.5, 10.061], [-3.169, 0.01, 10.062], [-1.615, 2.77, 10.06], [-0.001, 1.841, 10.46], [-1.598, 4.598, 10.861], [-3.187, 1.838, 10.861], [-0.003, 4.528, 12.978], [-2.361, 0.449, 13.067], [-2.43, 3.21, 13.047], [-0.004, 1.81, 13.676], [-3.229, 1.812, 15.62], [-1.562, 4.561, 15.617], [-0.003, 1.804, 17.073], [-2.397, 0.422, 18.116], [-2.393, 3.183, 18.177], [-0.004, 4.564, 19.159], [-3.253, -0.951, 20.633], [-1.543, 1.792, 20.633], [-0.004, 4.564, 22.554]]}}, {"contact_face": "(112)", "contact_strains_percent": [-2.4, -3.4], "area_angstrom2": 52.8, "formula": "Ga54N54Pb19Pd10", "electron_barrier_eV": 0.85, "hole_barrier_eV": 2.3, "interface_energy_J_per_m2": 1.62, "rough_electron_barrier_at_the_opposite_face_eV": 2.07, "k_mesh": [6, 4, 1], "largest_force_eV_per_angstrom": 0.09, "relaxation_settled": true, "thickest_mixed_layer_angstrom": 0.0, "contact_atoms": 29, "contact_atoms_over_3.6_angstrom_from_the_semiconductors": 18, "structure_from_the_learned_potential": {"lattice_angstrom": [[0.0, 5.523, 0.0], [-9.565, 0.0, 0.0], [-0.768, -1.1, 36.646]], "species": ["Pb", "Pd", "Pb", "Pd", "Pb", "Pb", "Pb", "Pb", "Pd", "Pd", "N", "N", "N", "N", "N", "N", "Ga", "Ga", "Ga", "Ga", "Ga", "Ga", "N", "N", "N", "N", "N", "N", "Ga", "Ga", "Ga", "Ga", "Ga", "Ga", "N", "N", "N", "N", "N", "N", "Ga", "Ga", "Ga", "Ga", "Ga", "Ga", "N", "N", "N", "N", "N", "N", "Ga", "Ga", "Ga", "Ga", "Ga", "Ga", "N", "N", "N", "N", "N", "N", "Ga", "Ga", "Ga", "Ga", "Ga", "Ga", "N", "N", "N", "N", "N", "N", "Ga", "Ga", "Ga", "Ga", "Ga", "Ga", "N", "N", "N", "N", "N", "N", "Ga", "Ga", "Ga", "Ga", "Ga", "Ga", "Ga", "N", "N", "N", "N", "N", "N", "Ga", "Ga", "Ga", "Ga", "Ga", "N", "N", "Ga", "Ga", "N", "N", "N", "Ga", "Ga", "N", "Ga", "Ga", "Pb", "Pd", "Pd", "Pb", "Pb", "Pb", "Pb", "Pd", "Pd", "Pb", "Pb", "Pb", "Pb", "Pd", "Pd", "Pb", "Pb", "Pb", "Pb"], "cartesian_positions_angstrom": [[-4.232, 1.131, -15.653], [-8.043, 3.913, -15.45], [-7.382, 1.194, -15.348], [-3.355, 3.823, -15.23], [-1.434, 2.708, -13.067], [-5.354, 2.987, -12.944], [-9.167, 5.459, -12.882], [-3.248, 0.064, -12.872], [-8.111, 2.768, -12.894], [-6.333, 0.166, -12.878], [-1.603, 2.763, -10.7], [-6.356, -0.002, -10.694], [-7.982, 2.754, -10.706], [-4.798, 2.776, -10.67], [-9.542, 5.514, -10.615], [-3.18, 5.516, -10.603], [-6.395, 1.829, -10.074], [-3.199, 1.869, -10.067], [0.005, 1.85, -10.064], [-7.931, 4.579, -10.056], [-4.795, 4.603, -10.034], [-1.571, 4.588, -10.046], [-3.19, 1.848, -8.101], [-6.38, 1.839, -8.1], [-0.001, 1.845, -8.097], [-7.958, 4.597, -8.091], [-1.589, 4.599, -8.089], [-4.783, 4.604, -8.079], [-9.556, 0.0, -7.474], [-3.184, 0.004, -7.47], [-4.787, 2.76, -7.466], [-7.97, 2.76, -7.464], [-6.375, 0.004, -7.458], [-1.594, 2.76, -7.461], [-6.376, 0.001, -5.501], [-7.971, 2.76, -5.505], [-3.186, 0.001, -5.509], [-4.783, 2.76, -5.506], [0.003, -0.0, -5.511], [-1.594, 2.76, -5.504], [-7.97, 4.602, -4.874], [0.001, 1.84, -4.874], [-4.78, 4.602, -4.875], [-6.376, 1.842, -4.871], [-1.592, 4.603, -4.876], [-3.188, 1.841, -4.873], [-7.971, 4.602, -2.917], [0.0, 1.841, -2.917], [-4.783, 4.602, -2.917], [-6.377, 1.841, -2.917], [-1.594, 4.602, -2.917], [-3.188, 1.841, -2.917], [-6.377, 0.0, -2.277], [-7.971, 2.761, -2.277], [-3.188, 0.0, -2.277], [-4.783, 2.761, -2.277], [0.0, 0.0, -2.277], [-1.594, 2.761, -2.277], [-6.377, 0.0, -0.32], [-7.971, 2.761, -0.32], [-3.188, 0.0, -0.32], [-4.783, 2.761, -0.32], [0.0, 0.0, -0.32], [-1.594, 2.761, -0.32], [-7.971, 4.602, 0.32], [0.0, 1.841, 0.32], [-4.783, 4.602, 0.32], [-6.377, 1.841, 0.32], [-1.594, 4.602, 0.32], [-3.188, 1.841, 0.32], [-7.971, 4.602, 2.277], [0.0, 1.841, 2.277], [-4.783, 4.602, 2.277], [-6.377, 1.841, 2.277], [-1.594, 4.602, 2.277], [-3.188, 1.841, 2.277], [-6.377, 0.0, 2.917], [-7.971, 2.761, 2.917], [-3.188, 0.0, 2.917], [-4.783, 2.761, 2.917], [0.0, 0.0, 2.917], [-1.594, 2.761, 2.917], [-6.378, 0.0, 4.879], [-7.976, 2.76, 4.882], [-3.182, -0.003, 4.882], [-4.781, 2.76, 4.882], [-0.008, -0.003, 4.882], [-1.595, 2.762, 4.873], [-7.975, 4.605, 5.495], [-0.011, 1.84, 5.5], [-4.78, 4.606, 5.493], [-6.378, 1.842, 5.496], [-1.594, 4.591, 5.519], [-3.179, 1.841, 5.499], [-6.378, 5.518, 8.06], [-0.022, 1.838, 7.464], [-3.172, 1.841, 7.462], [-6.379, 1.842, 7.469], [-1.594, 4.581, 7.501], [-4.779, 4.61, 7.463], [-7.977, 4.607, 7.466], [-4.761, 2.763, 8.053], [-7.998, 2.759, 8.057], [-3.184, 0.012, 8.084], [-0.005, 0.01, 8.09], [-1.597, 2.738, 8.157], [-4.763, 2.769, 10.002], [-8.004, 2.759, 10.005], [-4.769, 4.599, 10.653], [-7.985, 4.588, 10.658], [-3.185, 0.015, 10.052], [-0.003, 0.009, 10.061], [-1.601, 2.72, 10.164], [-6.376, 1.864, 10.525], [-1.599, 4.593, 10.633], [-6.379, 5.526, 10.079], [-3.235, 1.832, 10.87], [-9.536, 1.827, 10.882], [-6.483, 3.118, 12.99], [-3.992, 1.673, 13.323], [-8.925, 1.671, 13.379], [-0.041, 4.469, 13.274], [-3.322, 4.468, 13.258], [-6.468, 0.283, 14.425], [-1.692, 1.671, 14.937], [-3.982, 0.195, 15.962], [-8.95, 0.191, 15.994], [-4.847, 2.965, 16.064], [-8.086, 2.973, 16.098], [-1.678, 4.247, 16.883], [-6.468, 0.182, 17.767], [-8.881, 4.267, 18.688], [-4.058, 4.199, 18.618], [-0.122, 1.489, 18.695], [-3.214, 1.454, 18.658], [-6.46, 2.824, 19.592], [-1.737, 4.048, 20.453]]}, "structure_relaxed_in_r2scan": {"lattice_angstrom": [[0.0, 5.523, 0.0], [-9.565, 0.0, 0.0], [-0.997, -1.295, 36.926]], "species": ["Pb", "Pd", "Pb", "Pd", "Pb", "Pb", "Pb", "Pb", "Pd", "Pd", "N", "N", "N", "N", "N", "N", "Ga", "Ga", "Ga", "Ga", "Ga", "Ga", "N", "N", "N", "N", "N", "N", "Ga", "Ga", "Ga", "Ga", "Ga", "Ga", "N", "N", "N", "N", "N", "N", "Ga", "Ga", "Ga", "Ga", "Ga", "Ga", "N", "N", "N", "N", "N", "N", "Ga", "Ga", "Ga", "Ga", "Ga", "Ga", "N", "N", "N", "N", "N", "N", "Ga", "Ga", "Ga", "Ga", "Ga", "Ga", "N", "N", "N", "N", "N", "N", "Ga", "Ga", "Ga", "Ga", "Ga", "Ga", "N", "N", "N", "N", "N", "N", "Ga", "Ga", "Ga", "Ga", "Ga", "Ga", "Ga", "N", "N", "N", "N", "N", "N", "Ga", "Ga", "Ga", "Ga", "Ga", "N", "N", "Ga", "Ga", "N", "N", "N", "Ga", "Ga", "N", "Ga", "Ga", "Pb", "Pd", "Pd", "Pb", "Pb", "Pb", "Pb", "Pd", "Pd", "Pb", "Pb", "Pb", "Pb", "Pd", "Pd", "Pb", "Pb", "Pb", "Pb"], "cartesian_positions_angstrom": [[-3.942, 1.117, -15.884], [-7.78, 3.955, -15.472], [-7.173, 1.189, -15.372], [-3.288, 3.744, -14.825], [-1.436, 2.626, -13.036], [-5.41, 3.012, -12.921], [-9.132, 5.422, -12.896], [-3.436, 0.193, -12.864], [-8.132, 2.724, -12.91], [-6.381, 0.201, -12.845], [-1.616, 2.76, -10.709], [-6.375, -0.003, -10.666], [-7.996, 2.756, -10.693], [-4.822, 2.776, -10.663], [-9.55, 5.512, -10.634], [-3.199, 5.511, -10.62], [-6.416, 1.828, -10.064], [-3.217, 1.866, -10.068], [-0.004, 1.846, -10.07], [-7.95, 4.576, -10.049], [-4.812, 4.602, -10.022], [-1.584, 4.592, -10.069], [-3.199, 1.845, -8.102], [-6.391, 1.838, -8.086], [-0.013, 1.841, -8.097], [-7.971, 4.596, -8.08], [-1.598, 4.598, -8.1], [-4.791, 4.602, -8.067], [-9.569, -0.003, -7.475], [-3.19, 0.001, -7.472], [-4.797, 2.756, -7.463], [-7.982, 2.757, -7.462], [-6.386, 0.001, -7.454], [-1.603, 2.76, -7.468], [-6.381, -0.001, -5.495], [-7.977, 2.759, -5.5], [-3.19, 0.0, -5.508], [-4.787, 2.758, -5.502], [-0.004, -0.001, -5.508], [-1.6, 2.76, -5.506], [-7.977, 4.601, -4.876], [-0.006, 1.839, -4.877], [-4.784, 4.602, -4.878], [-6.382, 1.841, -4.874], [-1.597, 4.602, -4.878], [-3.192, 1.84, -4.876], [-7.971, 4.602, -2.917], [0.0, 1.841, -2.917], [-4.783, 4.602, -2.917], [-6.377, 1.841, -2.917], [-1.594, 4.602, -2.917], [-3.188, 1.841, -2.917], [-6.377, 0.0, -2.277], [-7.971, 2.761, -2.277], [-3.188, 0.0, -2.277], [-4.783, 2.761, -2.277], [0.0, 0.0, -2.277], [-1.594, 2.761, -2.277], [-6.377, 0.0, -0.32], [-7.971, 2.761, -0.32], [-3.188, 0.0, -0.32], [-4.783, 2.761, -0.32], [0.0, 0.0, -0.32], [-1.594, 2.761, -0.32], [-7.971, 4.602, 0.32], [0.0, 1.841, 0.32], [-4.783, 4.602, 0.32], [-6.377, 1.841, 0.32], [-1.594, 4.602, 0.32], [-3.188, 1.841, 0.32], [-7.971, 4.602, 2.277], [0.0, 1.841, 2.277], [-4.783, 4.602, 2.277], [-6.377, 1.841, 2.277], [-1.594, 4.602, 2.277], [-3.188, 1.841, 2.277], [-6.377, 0.0, 2.917], [-7.971, 2.761, 2.917], [-3.188, 0.0, 2.917], [-4.783, 2.761, 2.917], [0.0, 0.0, 2.917], [-1.594, 2.761, 2.917], [-6.381, 0.002, 4.873], [-7.977, 2.764, 4.877], [-3.188, -0.0, 4.877], [-4.784, 2.764, 4.876], [-0.008, -0.0, 4.876], [-1.597, 2.765, 4.868], [-7.978, 4.608, 5.502], [-0.012, 1.843, 5.502], [-4.785, 4.608, 5.501], [-6.381, 1.844, 5.501], [-1.598, 4.596, 5.518], [-3.184, 1.844, 5.5], [-6.386, 5.526, 8.084], [-0.023, 1.843, 7.453], [-3.18, 1.847, 7.45], [-6.384, 1.846, 7.459], [-1.601, 4.588, 7.481], [-4.79, 4.615, 7.46], [-7.982, 4.615, 7.462], [-4.77, 2.764, 8.068], [-7.999, 2.764, 8.068], [-3.191, 0.016, 8.092], [-0.016, 0.013, 8.099], [-1.602, 2.746, 8.15], [-4.768, 2.766, 10.004], [-8.01, 2.766, 10.005], [-4.782, 4.598, 10.68], [-7.998, 4.598, 10.685], [-3.198, 0.027, 10.038], [-0.022, 0.021, 10.056], [-1.604, 2.733, 10.132], [-6.387, 1.875, 10.582], [-1.619, 4.6, 10.669], [-6.392, 5.534, 10.079], [-3.226, 1.843, 10.863], [-9.552, 1.845, 10.856], [-6.416, 3.052, 13.04], [-3.697, 1.746, 13.352], [-9.088, 1.735, 13.353], [0.1, 4.512, 13.246], [-3.337, 4.52, 13.199], [-6.4, 0.282, 14.507], [-1.603, 1.74, 15.226], [-3.906, 0.174, 15.879], [-8.842, 0.187, 16.009], [-4.79, 2.962, 16.025], [-8.04, 2.98, 16.166], [-1.552, 4.331, 16.994], [-6.446, 0.102, 17.854], [-8.939, 4.285, 18.925], [-3.9, 4.27, 18.478], [-0.033, 1.498, 18.923], [-3.265, 1.467, 18.763], [-6.375, 2.758, 19.709], [-1.944, 3.703, 20.707]]}}], "notes_on_the_results": {"notes": ["the search could add or remove atoms at the chemical potentials given, as if from a reservoir, and the interface energy includes what that gained; had the two crystals been their only source, with pure elements left over, the same cells would give 1.56 J/m², or less if those elements reacted in turn"]}, "run_times": ["structure search with the learned potential PET-MAD, 3 runs (73 to 165 atoms): 256 to 516 s each on 16 vCPUs (Intel Xeon).", "r²SCAN relaxation in our DFT code, 3 runs (73 to 165 atoms): 197 to 348 s each on 16 vCPUs (AMD EPYC).", "r²SCAN single point in our DFT code (165 atoms): 1,225 s on 16 vCPUs (AMD EPYC).", "r²SCAN single point in our DFT code, 2 runs (73 to 137 atoms): 84 to 313 s each on 16 vCPUs (AMD EPYC)."]}